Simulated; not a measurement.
{"formula": "CsCuSc2S4", "space_group": "Cmcm", "property": "relaxed structure and formation energy", "method": {"name": "r²SCAN", "program": "dft", "known_error": "On compounds other than oxides and halides in our tests, it missed measured formation enthalpies by 0.06 eV per atom and volumes by 1.6% on average. Its competing phases and elements may have used any of our builds. Put on one zero, their energies agreed within 0.13 meV per atom in nine of ten, but about one magnetic run in fifty ended in another state."}, "notes": ["A learned potential took the relaxation's first steps, and DFT finished it. No distortion of lower symmetry was looked for, except any that an order of spins or orbitals brings, so the crystal may be unstable against one.", "The hull is built from a list of measured and predicted phases of these elements, in the same method. Most of those were relaxed by a learned potential and then loosely by DFT, which in a few left the potential's cell as it was.", "In our tests the cohesive energies of 22 transition metals missed by 0.4 eV per atom on average, and a compound carries its elements' errors in proportion.", "A label such as S1 counts that element's sites, in the structure's order.", "The formation energy is relative to bcc Cs, fcc Cu, hcp Sc (ferromagnetic in r²SCAN, unlike the real metal; the moments lower that metal by about 40 meV per Sc atom) and orthorhombic S₈.", "Our list of phases has no other structure of this formula, so none was compared.", "r²SCAN puts Cu's and Ag's filled d levels too high, so such a compound's gap is typically 0.6 to 1.1 eV too narrow, and can close."], "structure": {"cell": {"a": 3.836, "b": 13.662, "c": 13.352}, "sites": [["Cs", "4c", 0, 0.1087, 0.25], ["Cu", "4c", 0, 0.8296, 0.25], ["Sc", "8f", 0, 0.3675, 0.0632], ["S", "4a", 0, 0, 0], ["S", "4c", 0, 0.4184, 0.25], ["S", "8f", 0, 0.2509, 0.5995]], "relaxed_in": "r²SCAN", "before_relaxation": {"source": "a calculated one, made by putting other elements into a structure from the Materials Project or the Crystallography Open Database and relaxing it with the learned potential PET-OMat", "space_group": "Cmcm", "cell": {"a": 3.842, "b": 13.738, "c": 13.44}, "sites": [["Cs", "4c", 0, 0.1103, 0.25], ["Cu", "4c", 0, 0.8309, 0.25], ["Sc", "8f", 0, 0.3687, 0.0641], ["S", "4a", 0, 0, 0], ["S", "4c", 0, 0.4201, 0.25], ["S", "8f", 0, 0.2494, 0.5988]]}}, "values": {"formation_energy_eV_per_atom": -1.704, "energy_above_hull_meV_per_atom": 66, "cohesive_energy_eV_per_atom": 4.76, "band_gap_eV": 1.1, "gap_is_direct": false, "least_direct_gap_eV": 1.13, "density_g_per_cm3": 3.94, "volume_Å3_per_atom": 21.87, "magnetic_order": "none", "dimensions_of_bonding": 3, "is_polar": false, "nearest_neighbours_Å": {"Cu–S": 2.27, "Sc–S": 2.56, "Cs–S": 3.23}, "neighbours": {"Cs": "8 S (2 at 3.23, 4 at 3.38 and 2 at 3.65 Å) and 2 Cu at 3.58 Å [1 more S at 4.23 Å]", "Cu": "4 S (2 at 2.27 and 2 at 2.29 Å) and 4 Sc at 3.19 Å [CuS₄ tetrahedron, angles 105 to 123°]", "Sc": "6 S at 2.56 to 2.77 Å and 2 Cu at 3.19 Å [ScS₆ octahedron, angles 77 to 98°]", "S1": "4 Sc at 2.77 Å and 2 Cs at 3.65 Å", "S2": "2 Cu at 2.27 Å (115° apart), 2 Sc at 2.59 Å and 2 Cs at 3.23 Å", "S3": "1 Cu at 2.29 Å, 3 Sc (2 at 2.56 and 1 at 2.69 Å) and 2 Cs at 3.38 Å"}, "shortest_distances_of_other_pairs_Å": {"Cs–Cs": 3.84, "Cu–Cu": 3.84, "Sc–Sc": 3.84}, "lowest_mixture_of_other_formulas": [{"formula": "CsSc3S5", "space_group": "Pnma", "share_of_atoms": 0.75, "formation_energy_eV_per_atom": -2.153, "structure_is_from": "OQMD"}, {"formula": "CsCu3S2", "space_group": "P-3m1", "share_of_atoms": 0.25, "formation_energy_eV_per_atom": -0.623, "structure_is_from": "the Materials Project"}], "energy_above_that_mixture_meV_per_atom": 66}, "notes_on_the_results": {"notes": ["Through its 4 S, Cu shares edges with 4 Sc, and corners with 2 Cu (Cu–S–Cu 115°) and 2 Sc. Through its 6 S, Sc shares edges with 2 Cu and 5 Sc, and corners with 1 Cu and 3 Sc (Sc–S–Sc 149 to 180°). That count leaves out Cs.", "No moments survive from a start with parallel spins.", "The band gap is indirect, from a point near k = (0, 1, 0.44) to the zone-boundary point k = (0, 1, 0). At their nearest, the two edges' k-points lie 0.21 Å⁻¹ apart. The least direct gap lies at the zone-boundary point k = (0, 1, 0). Here k is in the reciprocal axes of the conventional cell."]}, "run_times": {"relaxation_and_ground_state": ["The learned potential PET-MAD, first guess at the structure, which DFT may not use (16 atoms): 10 s on 4 vCPUs (AMD EPYC).", "r²SCAN single point (16 atoms, 24 k-points, spin-polarised): 28 s on 4 vCPUs (Intel Xeon).", "r²SCAN single point (16 atoms, 180 k-points): 8 s on 16 vCPUs (Intel Xeon).", "r²SCAN relaxation (16 atoms, 24 k-points, 6 steps): 27 s on 4 vCPUs (Intel Xeon).", "r²SCAN single point with band energies, 2 runs (16 atoms, 24 k-points): 18 s (bands at 83 k-points) and 18 s (bands at 41 k-points) on 16 vCPUs (Intel Xeon).", "r²SCAN single point with band energies (16 atoms, 24 k-points, bands at 24 k-points): 19 s on 4 vCPUs (Intel Xeon).", "Together these used 17 vCPU-minutes."]}}